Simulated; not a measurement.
{"formula": "Mg4Ta2O9", "space_group": "P-3c1", "property": "point defect", "of": {"defect": "Cl on O's site", "site": ["O", "12g", 0.0287, 0.3467, 0.9153]}, "method": {"name": "r²SCAN supercell at one k-point, searched from several starting structures in PBEsol, relaxed in VASP, given its energies by single points in our DFT code, corrected for its size, and set against HSE06's band edges, with VASP's changes of energy in a larger supercell of 270 atoms", "program": "VASP 6.6.1 for the supercells' structures, with our DFT code for their energies, our DFT code for the band edges and the permittivity, and pydefect 0.10.1 for the correction", "known_error": "Twenty donors' levels were 0.15 eV from measured ones on average, but the seven deeper than 0.1 eV were 0.4 off and the worst 1.4; formation energies were 0.5 eV off for Schottky and Frenkel pairs, nearly all in halides, and a like calculation of neutral oxygen vacancies was 0.8 eV off; those tests had no larger supercell. All those tests but the oxygen vacancies' had VASP's energies for the supercells, and not our DFT code's. The cells weren't relaxed again in our DFT code, which would usually change the energies only slightly. A capture's relaxation and emission peak are more sensitive to that."}, "notes": ["The remaining notes are on the crystal's structure and ground state.", "In a wide-gap oxide of Ti, V, Nb, Ta, Mo or W, the gap in r²SCAN is typically 0 to 15% below the measured edge of absorption, by our tests."], "structure": {"cell": {"a": 5.156, "c": 14.03}, "sites": [["Mg", "4d", "1/3", "2/3", 0.0162], ["Mg", "4d", "1/3", "2/3", 0.3094], ["Ta", "4c", 0, 0, 0.1426], ["O", "6f", 0.2885, 0, 0.25], ["O", "12g", 0.0287, 0.3467, 0.9153]], "relaxed_in": "r²SCAN", "starting_structure": "a measured one from the Crystallography Open Database"}, "values": {"host_band_gap_eV": 5.95, "stable_charges": [1, 0, -1], "transition_levels": [{"charges": "+1/0", "above_valence_band_eV": 5.01, "below_conduction_band_eV": 0.94}, {"charges": "0/-1", "above_valence_band_eV": 5.38, "below_conduction_band_eV": 0.57}], "formation_energy_with_fermi_level_at_valence_band_top_eV": {"+1": -1.95, "0": 3.06, "-1": 8.44}, "formation_energy_with_fermi_level_in_mid_gap_eV": 1.03, "growth_for_these_energies": {"favours_the_defect": "most", "chemical_potentials_from_elements_at_0_K_eV": {"Cl": -2.43, "O": -4.44}, "in_equilibrium_with": ["elemental Ta", "solid MgTa₂O₆ (structure by analogy)", "solid MgCl₂ from the Materials Project"]}, "unpaired_electrons": {"+1": 0, "0": 1, "-1": 0}, "capture_of_a_carrier": {"charge_before": 0, "captures": "hole", "zero_phonon_line_eV": 5.01, "relaxation_energy_eV": null, "mean_phonon_energy_meV": null, "huang_rhys_factor": null, "classical_barrier_to_nonradiative_capture_eV": null, "emission_peak_if_radiative_eV": null, "emission_width_at_300_K_eV": null}}, "ground_state": {"method": "r²SCAN", "program": "our DFT code", "energy_above_hull_meV_per_atom": 0, "magnetic_order": "none"}, "notes_on_the_results": {"notes": ["Charges from +1 to −1 were calculated, in a supercell of 120 atoms whose images lie 10.3 Å apart. There, at one mean-value k-point, away from Γ, VASP relaxed 26 defect structures with PBEsol, and then, with r²SCAN, the best at each charge that the defect held. A relaxation stops, often at its first step in the second functional, once it is predicted to gain under 4 meV more in the first or 8 meV in the second, and that gain is counted. One that runs out of steps may have up to 50 meV left. The size correction (after Kumagai and Oba) uses a static permittivity of 11.4 to 12.9 by axis. Each of two sites of O had its own search through the charges. The numbers here are for the site O2, on which the defect costs least in r²SCAN, to within 0.05 eV, at a charge of 0.", "Aligned by the mean electrostatic potential, HSE06's valence-band top lies 0.79 eV below r²SCAN's, and its conduction-band bottom 0.33 eV above r²SCAN's, whose gap is 4.83 eV with the supercell's settings. These values leave out spin–orbit coupling, which narrows the ground state's gap by 0.06 eV. Unless it is said below, a deep level stays put while those edges move, so its depth changes by that edge's shift.", "The formation energies and levels are from single points in our DFT code with r²SCAN, at the same k-point, on the structures that VASP relaxed: the perfect cell's and the defect's at charges of +1, 0 and −1. The elements' energies are our DFT code's too, as the chemical potentials are. The structures, the spins, the orbitals that decide which states count, the changes in the larger supercell and the relaxation that follows a capture are VASP's. So are r²SCAN's own gap and band edges above, and the energy by which the perfect crystal traps a carrier, which therefore compares only roughly with the energies here. Any other structure's energy is VASP's, plus the two codes' difference at the nearest of those charges.", "With r²SCAN, VASP also relaxed the states that are stable or nearly so in a larger supercell, of 270 atoms whose images lie 15.5 Å apart, and corrected them likewise. That changed their energies by −0.02 eV at +1, −0.03 eV at 0 and −0.03 eV at −1. The results include those changes, while the structures, the relaxation that follows a capture and any other state's energy are the first cell's. Counting from the valence-band top, the first cell alone gave (+1/0) at 5.02 eV; (0/−1) at 5.38 eV.", "At a charge of +1, it has 3 Mg at 2.30 to 2.43 Å and 1 Ta at 2.39 Å, where O had 1 Ta at 1.90 Å and 3 Mg at 2.07 to 2.19 Å. At a charge of 0, with one unpaired electron and 77% of the atoms' spin on two Ta, it has 3 Mg at 2.28 to 2.41 Å and 1 Ta at 2.42 Å, where O had 1 Ta at 1.90 Å and 3 Mg at 2.07 to 2.19 Å. At a charge of −1, it has 3 Mg at 2.27 to 2.42 Å and 1 Ta at 2.42 Å, where O had 1 Ta at 1.90 Å and 3 Mg at 2.07 to 2.19 Å.", "At a charge of 0 the defect can capture a hole from the valence-band top, which frees 5.01 eV. The energy that the atoms then give to phonons is too sensitive to the small forces that were left on the initial structure, so it isn't given, and nor is what follows from it. Any error in HSE06's gap passes into these energies. The hole is taken from its band's edge, though by this method it first traps itself in this crystal, by 0.86 eV, which would lower the zero-phonon line by as much.", "The levels on the other site are only for information, and are from r²SCAN's energies in the first supercell, counted from HSE06's valence-band top. On O1 it costs 0.11 eV more in mid-gap, and has (+1/0) at 4.94 eV.", "Cl₂ and O₂ are taken as no richer than at 1000 K and 1 bar, and all else is at 0 K. With the Fermi level less than 1.95 eV above the valence-band top its energy is below zero, so it would form until it had pushed the Fermi level back. The supercell's shape and volume were held, and the strain around this Cl reaches its images, so the formation energies may be too high or too low.", "By this method, the last electron at a charge of −1 is bound hardly more deeply, if at all, than one that traps itself in the perfect crystal, which gains 0.65 eV with its self-interaction avoided. So it may belong or pass to the host, and that charge may not be stable. Only the nearest neighbours are listed, so longer bonds may be left out. An element's sites are numbered in the order in which the structure lists them. In such a compound of Ta, HSE06's gap may be too wide as well as too narrow, and the levels' depths err with it. The edges' error also passes into the formation energies of charged states, and of those with a shallow or localised carrier."]}, "run_times": {"this_property": ["Our DFT code, HSE06 single point with band energies (30 atoms, 36 k-points, bands at 3 k-points): 1.7 min on 16 vCPUs (AMD EPYC).", "Our DFT code, r²SCAN single point with band energies (30 atoms, 72 k-points, bands at 4 k-points): 19 s on 4 vCPUs (Intel Xeon 6975P-C).", "Our DFT code, r²SCAN DFPT Γ-point phonons, permittivity and Born charges with their ground state (30 atoms, 36 k-points, further k-points of its own for the field's response): 61 s on 16 vCPUs (AMD EPYC).", "pydefect, finite-size charge corrections, 32 runs: 2 to 5 s each on 4 vCPUs (AMD EPYC), summing to 83 s.", "Our DFT code, r²SCAN single point, 4 runs (120 atoms, 1 k-point): from 22 s to 66 s (spin-polarised) on 4 vCPUs (Intel Xeon), summing to 2.8 min.", "Its runs, timed or not, include those on the perfect crystal, and any on an element, but not those behind its hull of competing phases."]}}